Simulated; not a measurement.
{"formula": "LiCl", "space_group": "Fm-3m", "property": "band gap", "method": {"name": "HSE06, without phonons or spin–orbit coupling, but for the values that name the coupling", "program": "dft"}, "notes": ["Coordinates of k are in the reciprocal axes of the conventional cell."], "values": {"band_gap_eV": 7.78, "gap_type": "direct", "valence_top_at": "Γ", "conduction_bottom_at": "Γ", "least_direct_gap_eV": 7.78, "band_gap_with_spin_orbit_eV": 7.74}, "measured": ["The measured band gap is 9.4 eV, at an unstated temperature, taken here to be of the form with space group Fm-3m (quoted by Jana and Śmiga, arXiv:2611.38481, 2026).", "The measured optical gap is 8.6 eV, at an unstated temperature, from the lowest absorption peak, taken here to be of the form with space group Fm-3m (quoted by Onishi and Fu, arXiv:2406.06783, 2024).", "A measured gap includes the effects of vibrations and of spin–orbit coupling, which usually narrow it, and an optical one is lower again by the exciton's binding. Where the gap is indirect, a value that isn't said to be direct or indirect may be the lowest direct gap.", "A measured optical gap includes the effect of vibrations, which usually narrow it, by as much as 1 eV in the widest gaps. The exciton's binding lowers it too, and only some calculations include that. It can lie above a calculated one where the gap is indirect or forbidden, or where it is read from a Tauc plot, which depends on the kind of transition that is assumed.", "Measured: band gap 9.5 eV (NaCl structure, approximate value).", "Measured: band gap 9.5 eV (rock-salt, approximate).", "Measured: band gap 9.4 eV (rock salt, mostly low-temperature values).", "Measured: band gap 9.4 eV.", "Measured: band gap 9.4 eV (NaCl structure)."], "structure": {"cell": {"a": 5.113}, "sites": [["Li", "4a", 0, 0, 0], ["Cl", "4b", 0.5, 0.5, 0.5]], "relaxed_in": "r²SCAN", "starting_structure": "a measured one from the Crystallography Open Database"}, "ground_state": {"method": "r²SCAN", "program": "dft", "energy_above_hull_meV_per_atom": 0, "band_gap_eV": 7.29, "magnetic_order": "none"}, "notes_on_the_results": {"notes": ["The valence bands are as high at a point near k = (0.1, 0.1, 0), to within 0.01 eV.", "The gap with spin–orbit coupling is HSE06's, less the 0.04 eV that the coupling takes from the gap in r²SCAN on this structure."], "on_the_method": {"known_error": "In our tests on 19 halides to which it gave over 6 eV, HSE06 was 2 eV narrower than the measured gap on average."}}, "run_times": {"this_property": ["HSE06 single point with band energies (2 atoms, 5×5×5 k-mesh, bands at 2 k-points): 5 s on 16 vCPUs (Intel Xeon).", "r²SCAN+SOC single point with band energies (2 atoms, 7×7×7 k-mesh, with a search for the band edges over many further k-points): 5 s on 4 vCPUs (AMD EPYC).", "Together these used 1.7 vCPU-minutes.", "Of these, the runs added for a study of the band edges with spin–orbit coupling (methods run: r²SCAN+SOC) used 20 vCPU-seconds.", "A calculation may also rest on runs that weren't added for it."]}}